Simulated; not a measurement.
{"formula": "CsK2TiF6", "space_group": "P2_1/c", "property": "effective masses", "method": {"name": "r²SCAN+U without spin–orbit coupling or phonons, as the bare bands' conductivity masses, averaged over each edge's carriers at 300 K", "program": "The DFT code and BoltzTraP2 26.3.1"}, "notes": ["A carrier's mass is the harmonic mean over directions.", "The distance to the next band is the least at one k-point, among the states within 0.1 eV of the edge.", "A density-of-states mass is that of one band with both spins which would hold as many carriers.", "The moments are held in their order, which a real crystal may have lost at 300 K. Another order, even of nearly the same energy, can halve or double a heavy mass.", "Values are capped at 50 mₑ. A heavier mass is only rough, and the interpolation's noise can make it far too light.", "These masses can depend strongly on the U, and with the same U two codes differed by a quarter in one of our tests. Real carriers in such a crystal may hop as small polarons, which are left out.", "Coordinates of k are in the reciprocal axes of the conventional cell.", "The remaining notes are on the crystal's structure and ground state.", "In our tests on five chlorides and bromides, the gap in r²SCAN with a U was up to 1.5 eV too narrow. We have tested no fluoride, whose gap may be several eV too narrow.", "r²SCAN+U can choose the wrong magnetic order, or give one to a crystal that really has none.", "A U can give moments to a compound with one d electron that really has none, as it does the metal SrVO₃, and VO₂, whose ions really pair."], "caution": "Some of these results are doubtful; see the notes after them.", "structure": {"cell": {"a": 6.233, "b": 6.789, "c": 10.773, "beta": 124.6}, "sites": [["Cs", "2a", 0, 0, 0], ["K", "4e", 0.218, 0.0284, 0.728], ["Ti", "2d", 0.5, 0, 0.5], ["F", "4e", 0.215, 0.1432, 0.4869], ["F", "4e", 0.2393, 0.7167, 0.8769], ["F", "4e", 0.4365, 0.1235, 0.3147]], "relaxed_in": "r²SCAN+U (U = 1.4 eV on Ti)", "starting_structure": "a calculated one from the Alexandria database"}, "values": {"electron_mass_mₑ": "over 50", "electron_masses_by_direction_mₑ": {"along a": 45, "along b": "over 50", "normal to the ab plane": "over 50"}, "electron_density_of_states_mass_mₑ": 13, "effective_density_of_conduction_states_at_300_K_per_cm3": 1.2e+21, "conduction_bottom_at": "Γ", "distance_to_the_next_conduction_band_of_its_spin_eV": 0.0, "distance_to_the_conduction_bottom_of_the_other_spin_eV": 0.47, "hole_mass_mₑ": "over 50", "hole_masses_by_direction_mₑ": {"at 15° from a": "over 50", "across that direction": "over 50"}, "hole_density_of_states_mass_mₑ": 24, "effective_density_of_valence_states_at_300_K_per_cm3": 2.9e+21, "valence_top_at": "zone-boundary point k = (0.5, 0, 0)", "distance_to_the_next_valence_band_of_its_spin_eV": 0.0, "distance_to_the_valence_top_of_the_other_spin_eV": "over 3"}, "ground_state": {"method": "r²SCAN+U", "program": "dft", "energy_above_hull_meV_per_atom": 47, "magnetic_order": "ferromagnetic", "kind_of_order_is_decided_in_this_method": false}, "notes_on_the_results": {"notes": ["Electrons, whose edge lies at Γ: 45.4 mₑ along a, 80 along b and 290 normal to the ab plane, with a harmonic mean of 79. Their density-of-states mass, that of one band with both spins which would hold as many carriers as all their valleys do, is 13.5 mₑ. At the edge's own wavevector, the next band of its spin lies 0.02 eV higher. Among the states within 0.1 eV of the edge, that vertical distance falls to zero. The other spin's edge lies about 0.47 eV higher.", "Holes, whose edge lies at the zone-boundary point k = (0.5, 0, 0): 430 mₑ at 15° from a and 300 across that direction, with a harmonic mean of 330. Their density-of-states mass, that of one band with both spins which would hold as many carriers as all their valleys do, is 23.6 mₑ. Two bands of one spin meet at the edge, to within 5 meV. The other spin's edge lies about 4.52 eV lower.", "The remaining notes are on the crystal's structure and ground state.", "The magnetic order is undecided, since the lowest states are too close to rank with confidence."], "on_the_method": {"known_error": "We have no test on magnets or on bands as narrow as its electrons' and holes', whose masses depend strongly on the functional and the U, and whose real carriers often hop as small polarons."}}, "run_times": {"this_property": ["r²SCAN+U single point with band energies, 4 runs (20 atoms, 120 k-points, spin-polarised): from 42 s (bands at 45 k-points) to 77 s (bands at 320 k-points) on 16 vCPUs (Intel Xeon), summing to 3.8 min.", "BoltzTraP2, band interpolation and Boltzmann transport (20 atoms, 7 bands, 50 irreducible k-points): 3 s on 4 vCPUs (Intel Xeon).", "Together these used 62 vCPU-minutes."]}}